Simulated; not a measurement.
{"formula": "SrRh3Sb2", "space_group": "C2/m", "property": "Bader charges", "method": {"name": "r²SCAN, with Bader's analysis of the density", "program": "our DFT code", "known_error": "In our tests on over 100 crystals, our DFT code's and VASP's mean charges of an element differed by 0.01 e in the median, and by about 0.3 e at most, in perchlorates, where our DFT code's match a calculation with all the electrons."}, "notes": ["Sites are numbered by element in the order of the structure's list, and are given only where an element's atoms differ by 0.05 e or more.", "A Bader charge is not an oxidation state: in a salt it's usually smaller, and in an alloy it also counts how the atoms share the space.", "Our own script averages the atoms' charges, and gives any maximum of the density on a bond between two like atoms of a non-metal or metalloid to those atoms.", "Electrons between the atoms, as in an electride, count as an atom's unless the density has a maximum there.", "The values leave out spin–orbit coupling."], "values": {"mean_charges_e": {"Sr": 1.38, "Rh": -0.54, "Sb": 0.12}, "charges_of_unlike_sites_e": {"Rh1": -0.5, "Rh2": -0.47, "Rh3": -0.53, "Rh4": -0.63, "Rh5": -0.55, "Sb1": 0.09, "Sb2": 0.31, "Sb3": -0.05}, "mean_basin_volumes_Å3": {"Sr": 17.7, "Rh": 19.9, "Sb": 21.8}}, "structure": {"cell": {"a": 17.252, "b": 4.23, "c": 10.403, "beta": 106.78}, "sites": [["Sr", "2a", 0, 0, 0], ["Sr", "4i", 0.1625, 0, 0.7059], ["Rh", "2d", 0, 0.5, 0.5], ["Rh", "4i", 0.045, 0, 0.3342], ["Rh", "4i", 0.214, 0, 0.3927], ["Rh", "4i", 0.3207, 0, 0.0353], ["Rh", "4i", 0.3773, 0, 0.7932], ["Sb", "4i", 0.1929, 0, 0.1261], ["Sb", "4i", 0.3596, 0, 0.5428], ["Sb", "4i", 0.4646, 0, 0.2235]], "relaxed_in": "r²SCAN", "starting_structure": "a calculated one from the Alexandria database"}, "ground_state": {"method": "r²SCAN", "program": "our DFT code", "energy_above_hull_meV_per_atom": 0, "magnetic_order": "none"}, "run_times": {"this_property": ["Our DFT code, r²SCAN single point with Bader charges (18 atoms, 288 k-points): 54 s on 16 vCPUs (AMD EPYC)."]}}